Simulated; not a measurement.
{"formula": "BiPtSe", "space_group": "P2_13", "property": "electron–phonon coupling and superconductivity", "method": {"name": "Harmonic phonons and their coupling to the electrons by linear response in PBEsol, with spin–orbit coupling, and then the isotropic Eliashberg equations, with an assumed μ* of 0.13, the conventional value (arXiv:cond-mat/9604124), which we take at the phonons' root mean square energy", "program": "dft", "known_error": "In our tests on 11 heavy superconductors it gave 0.4 to 3.4 times the measured transition temperatures, and typically 0.8 times."}, "notes": ["The mesh of phonons stands for a supercell 11 Å wide. The electrons' smearing of 0.4 eV, with which the phonons were calculated, can hide a weak charge-density wave. For the sums over the Fermi surface, the phonons and their coupling were interpolated onto a much denser mesh.", "Our own script gets the gap at 0 K, which is Δ and not 2Δ, from the isotropic transition by Mitrović's fit, the coherence length from that gap, and the penetration depth from λ and the plasma energy, as means over directions for a crystal without defects.", "It's in PBEsol since we don't run r²SCAN's linear response with spin–orbit coupling."], "caution": "Some of these results are doubtful; see the notes after them.", "structure": {"cell": {"a": 6.505}, "sites": [["Bi", "4a", 0.3716, 0.3716, 0.3716], ["Pt", "4a", 0.0104, 0.0104, 0.0104], ["Se", "4a", 0.6201, 0.6201, 0.6201]], "relaxed_in": "r²SCAN", "starting_structure": "a calculated one from the Materials Project"}, "values": {"electron_phonon_coupling_lambda": 0.52, "lambda_by_the_element_that_moves": {"Bi": 0.19, "Pt": 0.19, "Se": 0.14}, "three_lowest_branches_share_of_lambda_percent": 15, "most_strongly_coupled_share_of_the_zone_that_gives_half_of_lambda_percent": 47, "superconducting_temperature_K": 0.93, "superconducting_temperature_at_other_mu_star_K": {"0.10": 1.5, "0.16": 0.51}, "superconducting_temperature_anisotropic_K": 1.0, "superconducting_temperature_by_mcmillans_formula_K": 1.1, "superconducting_temperature_by_allen_and_dynes_formula_K": 1.1, "superconducting_gap_meV": 0.14, "gap_spread_percent": 48, "london_penetration_depth_nm": 73, "coherence_length_nm": 420, "sommerfeld_coefficient_with_phonon_enhancement_mJ_per_K2_per_mol_of_formula_units": 5.4, "states_of_both_spins_at_fermi_level_per_eV_per_atom": 0.5, "plasma_energy_eV": 3.3, "root_mean_square_fermi_speed_1e6_m_per_s": 0.44, "coupling_weighted_logarithmic_mean_phonon_energy_meV": 10, "coupling_weighted_root_mean_square_phonon_energy_meV": 13, "lambda_times_mean_square_phonon_energy_meV2": 85, "phonon_energy_below_which_half_of_lambda_lies_meV": 8.6, "highest_phonon_energy_meV": 22}, "measured": ["Measured on PtBiSe (pyrite type): superconducting temperature 1.45 K.", "Measured on PtBiSe (C2, Pa-3): superconducting temperature 1.45 K."], "ground_state": {"method": "r²SCAN", "program": "dft", "energy_above_hull_meV_per_atom": 0, "magnetic_order": "none"}, "notes_on_the_results": {"notes": ["The values aren't for the structure given, but for the one to which it relaxes again in PBEsol without spin–orbit coupling, where its volume is 2.7% smaller.", "The density of states is averaged over much less than 0.1 eV, and a mean over that range differs from it.", "The anisotropic transition temperature is from equations that let the gap vary over the Fermi surface, and follow the density of states away from the Fermi level. At a quarter of that temperature, the middle 90% of the states at the Fermi level have gaps of 0.11 to 0.18 meV, a spread of 48% of their mean.", "With an eighth of the points on the mesh for the Fermi surface, λ comes out 2% lower, and the transition 0.1 K lower. The full mesh's density of states is within 3% of the converged one. The phonons' own mesh wasn't refined. At q = (0.5, 0, 0) and q = (0.5, 0.5, 0.5) in the reciprocal axes of the cell that is given, where a distortion would double the primitive cell, the phonons are merely interpolated, so an instability there could be missed."]}, "run_times": {"this_property": ["PBEsol single point, 2 runs (12 atoms): 4 s (32 k-points) and 18 s (432 k-points) on 4 vCPUs.", "PBEsol relaxation (12 atoms, 128 k-points, 5 steps): 20 s on 4 vCPUs (Intel Xeon).", "PBEsol+SOC DFPT electron–phonon coupling with its ground state, Boltzmann resistivity and Eliashberg equations (12 atoms, 108 k-points, 4-point q-mesh, 2,048-point fine k- and q-mesh): 88 min on 60 vCPUs (Intel Xeon).", "Together these used 88 vCPU-hours."]}}